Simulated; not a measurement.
{"formula": "ZrO2", "space_group": "Pbca", "property": "point defect", "of": {"defect": "Sc on Zr's site"}, "method": {"name": "r²SCAN supercell at one k-point, searched from several starting structures in PBEsol, relaxed in VASP, given its energies by single points in our DFT code, corrected for its size, and set against HSE06's band edges", "program": "VASP 6.6.1 for the supercells' structures, with our DFT code for their energies, our DFT code for the band edges and the permittivity, and pydefect 0.10.1 for the correction", "known_error": "Twenty-four acceptors' levels were 0.26 eV from measured ones on average, and mostly too deep; formation energies were 0.5 eV off for Schottky and Frenkel pairs, nearly all in halides, and a like calculation of neutral oxygen vacancies was 0.8 eV off. All those tests but the oxygen vacancies' had VASP's energies for the supercells, and not our DFT code's. The cells weren't relaxed again in our DFT code, which would usually change the energies only slightly."}, "notes": ["Charges from +1 to −1 were calculated, in a supercell of 96 atoms whose images lie 10.5 Å apart. There, at one mean-value k-point, away from Γ, VASP relaxed nine defect structures with PBEsol, and then, with r²SCAN, the best at each charge that the defect held. A relaxation stops, often at its first step in the second functional, once it is predicted to gain under 4 meV more in the first or 8 meV in the second, and that gain is counted. One that runs out of steps may have up to 50 meV left. The size correction (after Kumagai and Oba) uses a static permittivity of 22 to 28 by axis.", "Where Sc has a partly filled d or f shell, its levels are less sure, since r²SCAN misplaces such a shell.", "This Sc has no valence electron left to give once the defect's charge is −1, so at +1 the further holes are on the host's atoms. Only the nearest neighbours are listed, so longer bonds may be left out. HSE06 often makes so wide a gap too narrow, by a few tenths of an eV or, in the widest, by over 2 eV, so levels may lie further from one edge or both than is given, and one just inside the true gap may be missed. The edges' error also passes into the formation energies of charged states, and of those with a shallow or localised carrier.", "The remaining notes are on the crystal's structure and ground state.", "The gap in r²SCAN is typically 20 to 30% too narrow, by our tests."], "structure": {"cell": {"a": 5.099, "b": 10.092, "c": 5.27}, "sites": [["Zr", "8c", 0.247, 0.1156, 0.0342], ["O", "8c", 0.0021, 0.0222, 0.7388], ["O", "8c", 0.1277, 0.7104, 0.3742]], "relaxed_in": "r²SCAN", "starting_structure": "a calculated one from the Materials Project"}, "values": {"host_band_gap_eV": 5.38, "stable_charges": [1, -1], "transition_levels": [{"charges": "+1/-1", "above_valence_band_eV": 1.05, "below_conduction_band_eV": 4.33}], "formation_energy_with_fermi_level_at_valence_band_top_eV": {"+1": null, "-1": 2.66}, "formation_energy_with_fermi_level_in_mid_gap_eV": -0.03, "growth_for_these_energies": {"favours_the_defect": "most", "chemical_potentials_from_elements_at_0_K_eV": {"Sc": -7.99, "Zr": -8.98}, "in_equilibrium_with": ["O₂ gas at 1000 K and 1 bar", "solid Sc₂O₃ from the Materials Project"]}}, "ground_state": {"method": "r²SCAN", "program": "our DFT code", "energy_above_hull_meV_per_atom": 13, "magnetic_order": "none"}, "notes_on_the_results": {"notes": ["Aligned by the mean electrostatic potential, HSE06's valence-band top lies 0.73 eV below r²SCAN's, and its conduction-band bottom 0.37 eV above r²SCAN's, whose gap is 4.27 eV with the supercell's settings. Unless it is said below, a deep level stays put while those edges move, so its depth changes by that edge's shift.", "The formation energies and levels are from single points in our DFT code with r²SCAN, at the same k-point, on the structures that VASP relaxed: the perfect cell's and the defect's at charges of +1, 0 and −1, and also as the trapped hole distorts it. The elements' energies are our DFT code's too, as the chemical potentials are. The structures, the spins, the orbitals that decide which states count and the relaxation that follows a capture are VASP's. So are r²SCAN's own gap and band edges above.", "The level (+1/−1) takes more than one electron at once (negative U), and there the charge 0 lies 0.11 eV higher with its hole self-trapped (and its self-interaction taken out).", "At a charge of −1, it has 7 O at 2.07 to 2.24 Å, where Zr had 7 O at 2.05 to 2.23 Å. At a charge of +1, it has 7 O at 2.06 to 2.25 Å, where Zr had 7 O at 2.05 to 2.23 Å, and lies 0.3 Å off the site, and one O atom has moved 0.8 Å off its site, and two O have formed a bond of 1.51 Å.", "The following capture's numbers are only for information, and aren't settled, since one of its two states is never stable. At a charge of 0 the defect can capture an electron from the conduction-band bottom, which frees 4.44 eV. The atoms then move, by 2.1 amu^½ Å in mass-weighted distance, and give 1.06 eV to phonons, so the emission peaks at 3.37 eV. Of that relaxation, 0.30 eV is the correction for the cell's size, mostly for the ions' polarisation beyond it. The motion and its forces are only those within the cell. By the forces that set off that motion, the phonons' mean energy is 54 meV, and so the Huang–Rhys factor is 20. That makes the band 0.56 eV wide at half its height in the cold, and 0.64 eV at 300 K. The two states' parabolas cross 2.7 eV up, which is the classical barrier to capture without light. Any error in HSE06's gap passes into these energies. This capture is at the level (0/−1), 0.94 eV above the valence-band top and 4.44 eV below the conduction-band bottom. That isn't among the levels above, since the state at a charge of 0 misses being stable by 0.11 eV where it comes nearest. In that state the hole traps itself. 71% of its orbital is on one O, with 8% on another O nearby. The first O's bond to Sc, of 2.07 Å, lengthens by 0.07 Å, and its 2 bonds to Zr, of 2.09 to 2.15 Å, lengthen by 0.14 Å.", "With the Fermi level at the valence-band top, the formation energy is 1.72 eV at a charge of 0. By these runs that charge is never stable.", "O₂ is taken as no richer than at 1000 K and 1 bar, and all else is at 0 K. With the Fermi level less than 2.72 eV below the conduction-band bottom its energy is below zero, so it would form until it had pushed the Fermi level back.", "With two or more holes, this defect may have a lower structure than the search found, since two O atoms can then bond, and not every pair was tried. So the values that this is likeliest to change aren't given, and the others are for the structures that were found.", "The remaining notes are on the crystal's structure and ground state.", "The crystal lies 13 meV per atom above another structure of this formula, a measured one (COD 2300296) in space group P2_1/c."]}, "run_times": {"this_property": ["Our DFT code, r²SCAN single point (24 atoms, 48 k-points): 15 s on 4 vCPUs (AMD EPYC).", "Our DFT code, HSE06 single point with band energies (24 atoms, 18 k-points, bands at 3 k-points): 66 s on 16 vCPUs (AMD EPYC).", "Our DFT code, r²SCAN single point with band energies (24 atoms, 64 k-points, bands at 4 k-points): 18 s on 4 vCPUs (AMD EPYC).", "Our DFT code, r²SCAN DFPT Γ-point phonons, permittivity and Born charges with their ground state (24 atoms, 48 k-points, further k-points of its own for the field's response): 71 s on 16 vCPUs (AMD EPYC).", "pydefect, finite-size charge corrections, 18 runs: 2 to 3 s each on 4 vCPUs, summing to 42 s.", "Our DFT code, r²SCAN single point, 5 runs (96 atoms, 1 k-point): from 39 s (charged cell) to 83 s (spin-polarised) on 4 vCPUs (Intel Xeon), summing to 4.4 min.", "Our DFT code, r²SCAN single point with band energies (24 atoms, 64 k-points, bands at 14 k-points): 23 s on 4 vCPUs (Intel Xeon).", "Its runs, timed or not, include those on the perfect crystal, and any on an element, but not those behind its hull of competing phases."]}}